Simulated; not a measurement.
{"formula": "Si", "space_group": "Fd-3m", "property": "a dopant's or impurity's charge states, levels and formation energy", "of": {"defect": "Re on Si's site"}, "series": ["Guests on Si's site in Si (Fd-3m)", "Re on Si's site in different crystals"], "results": {"r²SCAN": {"method": {"name": "r²SCAN supercell at one k-point, searched from several starting structures in PBEsol, corrected for its size, and set against HSE06's band edges, with the energies of the states that are stable or nearly so from a larger supercell of 128 atoms at four k-points", "program": "VASP 6.6.1 for the supercells and the alignment of the band edges, and our DFT code for the host's permittivities, gap in HSE06 and competing phases, with our own scripts for the search, the relaxations and the size correction", "known_error": "As it's run here, against 33 measured levels of 4d and 5d metals on a site (21 in Si or Ge), this method was 0.18 eV off on average, or 14% of the gap (35% at worst), and mostly too high, where guessing mid-gap is 26% off. Any that it didn't find in the gap (5) count as at its edge. That passed our mark. The tests of the method as it's run here weren't blind: the calculation, and our rules for which values count, were refined after results on those cases had been seen, though nothing was fitted to them. Formation energies were checked only for 8 interstitial 3d metals in Si, and were 0.43 eV (16%) from measured ones on average, and mostly too low.", "formation_energies": "They are VASP's, all lowered by 0.02 eV, which is our DFT code's difference from it on single points at a charge of −1, each with its own elements. That is because VASP's PAW files here are lighter."}, "values": {"host_band_gap_in_HSE06_eV": 1.14, "stable_charges": [1, 0, -1], "transition_levels": [{"charges": "+1/0", "above_valence_band_eV": 0.13, "below_conduction_band_eV": 1.01}, {"charges": "0/-1", "above_valence_band_eV": 0.48, "below_conduction_band_eV": 0.66}], "formation_energy_with_fermi_level_at_valence_band_top_eV": {"+1": 3.9, "0": 4.03, "-1": 4.51, "-2": 6.18}, "formation_energy_with_fermi_level_in_mid_gap_eV": 3.94, "growth_for_these_energies": {"favours_the_defect": "most", "chemical_potentials_from_elements_at_0_K_eV": {"Re": -1.16, "Si": 0.0}, "in_equilibrium_with": ["solid Re₄Si₇ from the Materials Project"]}, "unpaired_electrons": {"+1": 2, "0": 1, "-1": 0}, "capture_of_a_carrier": {"check_of_the_relaxation_energy": {"method": "r²SCAN in VASP, on its own structures, corrected for each cell's size", "in_the_first_supercell_at_one_k_point_eV": 0.14, "in_128_atoms_with_four_k_points_eV": 0.06, "note": "With those four the defect's level is a partly filled band, which can hide a real Jahn–Teller distortion, so that cell's value may itself be too low."}, "doubt": "In r²SCAN a larger supercell with four k-points makes the relaxation energy 57% lower. With those four the defect's level is a partly filled band, which can hide a real Jahn–Teller distortion, so that cell's value may itself be too low. Neither cell's value is known to be right. This capture's own is the first cell's, so it and the distance, Huang–Rhys factor, barrier and emission that go with it can't be trusted. The zero-phonon line doesn't depend on it.", "charge_before": 0, "captures": "electron", "zero_phonon_line_eV": 0.66, "relaxation_energy_eV": 0.14, "mean_phonon_energy_meV": 42, "huang_rhys_factor": null, "classical_barrier_to_nonradiative_capture_eV": null, "emission_peak_if_radiative_eV": null, "emission_width_at_300_K_eV": null}}, "bader_charges": {"method": "Bader's partition of r²SCAN's density in our DFT code, on VASP's structures and spins, in units of e. They are usually much smaller than formal charges.", "doubt": "For this defect, or for many in silicon, our DFT code warned of the partition, or left some electrons in basins without a nucleus. So all these charges may be far off.", "by_the_cell's_charge": {"+1": {"guest": -0.97, "atom_that_it_replaces": 0.0, "nearest_neighbours": [{"element": "Si", "count": 4, "mean_charge": 0.22, "in_the_perfect_crystal": 0.0}]}, "0": {"guest": -1.06, "atom_that_it_replaces": 0.0, "nearest_neighbours": [{"element": "Si", "count": 4, "mean_charge": 0.33, "in_the_perfect_crystal": 0.0}]}, "−1": {"guest": -1.34, "atom_that_it_replaces": 0.0, "nearest_neighbours": [{"element": "Si", "count": 4, "mean_charge": 0.52, "in_the_perfect_crystal": 0.0}]}}}, "second_code": {"method": "Our DFT code repeated the stable states in r²SCAN as single points on VASP's structures and spins, with its own PAW files and its own energies of the elements. It then searched each for a lower electronic state, with the spin free and the atoms held. The structures, the band edges, any change in a larger supercell and any hydrogen-like estimate are taken from the first calculation, so those aren't checked.", "levels_above_valence_band": {"(+1/0)": {"VASP_eV": 0.13, "dft_eV": 0.12, "difference_as_percent_of_the_gap": -0.9}, "(0/−1)": {"VASP_eV": 0.48, "dft_eV": 0.47, "difference_as_percent_of_the_gap": -1.1}}, "formation_energy_from_the_elements_in_mid_gap": {"VASP_eV": 2.81, "dft_eV": 2.79, "difference_as_percent": -0.7}, "search_by_charge": {"+1": "It found no state more than 0.05 eV lower.", "0": "It found no state more than 0.05 eV lower.", "−1": "It found no state more than 0.05 eV lower."}}, "g0w0": {"method": "Our DFT code ran G₀W₀ from r²SCAN, without spin–orbit coupling, on the host's own cell, with a k-mesh of 5×5×5, and on the defect's closed shells, with the supercell's 54 sites and one k-point. A closed shell's quasiparticle gives the level with the atoms held, and our own code corrects that for the cell's size, taking its charge as a point. VASP's energy of the relaxation that follows is added where an electron leaves, and subtracted where one arrives. A level that takes several electrons at once is the mean of its steps. These levels weren't converged in the cell's size or checked against measurements, and a d or f level can depend strongly on the functional from which G₀W₀ starts.", "host's_gap_eV": 1.29, "levels": {"(0/−1)": {"r²SCAN's_level_as_percent_of_HSE06's_gap": 42, "G₀W₀'s_level_above_its_valence_band_eV": 0.55, "as_percent_of_its_gap": 43, "steps": [{"from_charge": -1, "to_charge": 0, "G₀W₀'s_level_with_the_atoms_held_eV": 0.51, "r²SCAN's_relaxation_energy_eV": 0.12, "change_in_a_larger_supercell_eV": -0.08}]}}}}, "HSE06": {"method": {"name": "HSE06 supercell at one k-point, with the atoms relaxed from where r²SCAN left them after a search in PBEsol, and corrected for its size, with r²SCAN's changes of energy in a larger supercell of 128 atoms at four k-points", "program": "Our DFT code, after the semilocal runs in VASP 6.6.1, with our own scripts for the search, the relaxations and the size correction", "known_error": "As it's run here, against 33 measured levels of 4d and 5d metals on a site (21 in Si or Ge), this method was 0.12 eV off on average, or 10% of the gap (32% at worst), and mostly too high, where guessing mid-gap is 26% off. Any that it didn't find in the gap (6) count as at its edge. That passed our mark. The tests of the method as it's run here weren't blind: the calculation, and our rules for which values count, were refined after results on those cases had been seen, though nothing was fitted to them."}, "values": {"host_band_gap_eV": 1.14, "stable_charges": [1, 0, -1], "transition_levels": [{"charges": "+1/0", "above_valence_band_eV": 0.05, "below_conduction_band_eV": 1.09}, {"charges": "0/-1", "above_valence_band_eV": 0.45, "below_conduction_band_eV": 0.69}], "capture_of_a_carrier": {"check_of_the_relaxation_energy": {"method": "r²SCAN in VASP, on its own structures, corrected for each cell's size", "in_the_first_supercell_at_one_k_point_eV": 0.14, "in_128_atoms_with_four_k_points_eV": 0.06, "note": "With those four the defect's level is a partly filled band, which can hide a real Jahn–Teller distortion, so that cell's value may itself be too low."}, "doubt": "In r²SCAN a larger supercell with four k-points makes the relaxation energy 57% lower. With those four the defect's level is a partly filled band, which can hide a real Jahn–Teller distortion, so that cell's value may itself be too low. Neither cell's value is known to be right. This capture's own is the first cell's, so it and the distance, Huang–Rhys factor, barrier and emission that go with it can't be trusted. The zero-phonon line doesn't depend on it.", "charge_before": 0, "captures": "electron", "zero_phonon_line_eV": 0.69, "relaxation_energy_eV": 0.15, "mean_phonon_energy_meV": 43, "huang_rhys_factor": null, "classical_barrier_to_nonradiative_capture_eV": null, "emission_peak_if_radiative_eV": null, "emission_width_at_300_K_eV": null}}, "second_code": {"method": "For a random sample, VASP repeated this study in HSE06 with its own PAW files, from the same structures of r²SCAN's, which it relaxed. It shares the host's gap, the step from the supercell's k-point to the valence-band top, the permittivity and r²SCAN's changes in a larger supercell. It tried only the spins that r²SCAN had, and made no search for a lower state.", "levels_above_valence_band": {"(+1/0)": {"dft_eV": 0.05, "VASP_eV": 0.04, "difference_as_percent_of_the_gap": -0.4}, "(0/−1)": {"dft_eV": 0.45, "VASP_eV": 0.44, "difference_as_percent_of_the_gap": -1.0}}, "formation_energy_from_the_elements_in_mid_gap": {"dft_eV": 2.95, "VASP_eV": 2.91, "difference_as_percent": -1.6}}}, "DD-RSH-CAM": {"method": {"name": "DD-RSH-CAM supercell at one k-point, with the atoms relaxed from where r²SCAN left them after a search in PBEsol, and corrected for its size, with r²SCAN's changes of energy in a larger supercell of 128 atoms at four k-points", "program": "Our DFT code, after the semilocal runs in VASP 6.6.1, with our own scripts for the search, the relaxations and the size correction", "known_error": "As it's run here, against 31 measured levels of 4d and 5d metals on a site (21 in Si or Ge), this method was 0.17 eV off on average, or 13% of the gap (32% at worst), and mostly too high, where guessing mid-gap is 25% off. Any that it didn't find in the gap (6) count as at its edge. That passed our mark. It gave no value for 2 more. The tests of the method as it's run here weren't blind: the calculation, and our rules for which values count, were refined after results on those cases had been seen, though nothing was fitted to them."}, "values": {"host_band_gap_eV": 1.09, "stable_charges": [1, 0, -1], "transition_levels": [{"charges": "+1/0", "above_valence_band_eV": 0.09, "below_conduction_band_eV": 0.99}, {"charges": "0/-1", "above_valence_band_eV": 0.43, "below_conduction_band_eV": 0.66}], "capture_of_a_carrier": {"check_of_the_relaxation_energy": {"method": "r²SCAN in VASP, on its own structures, corrected for each cell's size", "in_the_first_supercell_at_one_k_point_eV": 0.14, "in_128_atoms_with_four_k_points_eV": 0.06, "note": "With those four the defect's level is a partly filled band, which can hide a real Jahn–Teller distortion, so that cell's value may itself be too low."}, "doubt": "In r²SCAN a larger supercell with four k-points makes the relaxation energy 57% lower. With those four the defect's level is a partly filled band, which can hide a real Jahn–Teller distortion, so that cell's value may itself be too low. Neither cell's value is known to be right. This capture's own is the first cell's, so it and the distance, Huang–Rhys factor, barrier and emission that go with it can't be trusted. The zero-phonon line doesn't depend on it.", "charge_before": 0, "captures": "electron", "zero_phonon_line_eV": 0.66, "relaxation_energy_eV": 0.12, "mean_phonon_energy_meV": 40, "huang_rhys_factor": null, "classical_barrier_to_nonradiative_capture_eV": null, "emission_peak_if_radiative_eV": null, "emission_width_at_300_K_eV": null}}, "second_code": {"method": "For a random sample, VASP repeated this study in DD-RSH-CAM with its own PAW files, from the same structures of r²SCAN's, which it relaxed. It shares the host's gap, the step from the supercell's k-point to the valence-band top, the permittivity and r²SCAN's changes in a larger supercell. It tried only the spins that r²SCAN had, and made no search for a lower state.", "levels_above_valence_band": {"(+1/0)": {"dft_eV": 0.1, "VASP_eV": 0.1, "difference_as_percent_of_the_gap": 0.8}, "(0/−1)": {"dft_eV": 0.43, "VASP_eV": 0.43, "difference_as_percent_of_the_gap": -0.3}}}}}, "agreement": "The functionals r²SCAN, HSE06 and DD-RSH-CAM agree that this defect can turn positive (a donor level) or negative (an acceptor level), and that it is stable at a charge of +1, 0 and −1. A level counts here however deep it is, and needn't dope the crystal. Of the levels that can be compared, (+1/0) differs most: r²SCAN, HSE06 and DD-RSH-CAM put it 11%, 4% and 8% of the way up their gaps, and differ by 7% of the gap. These results aren't independent: the hybrids start from r²SCAN's structures and spins, or from each other's, and try no other charge, and r²SCAN takes HSE06's band edges.", "formation_energy_from_the_elements_in_mid_gap": {"about": "The guest comes from its element at 0 K, and any atom that it replaces returns to its own, so no compound limits their chemical potentials. The Fermi level is in the middle of HSE06's gap, and each method has its own lowest charge there. The elements have r²SCAN's structures and magnetic orders in each method, but for weak moments and moves worth under 0.05 eV, and any change that r²SCAN found in a larger supercell is added in each. Unless it's noted otherwise, the r²SCAN and rev-vdW-DF2 values are VASP's, shifted by our DFT code's difference from it on single points in r²SCAN. The HSE06 value comes from the same code and supercells as its levels, with no dispersion forces. The rev-vdW-DF2 value comes from single points in VASP on r²SCAN's structures and spins, at each charge within 0.5 eV of the lowest in r²SCAN. HSE06's and rev-vdW-DF2's formation energies haven't been checked against measurements. HSE06's value rests on elemental Re, and a hybrid is poorly suited to a metal with partly filled d bands.", "r²SCAN": {"program": "VASP, shifted towards our DFT code", "charge": -1, "energy_eV": 2.79}, "HSE06": {"program": "our DFT code", "charge": -1, "energy_eV": 2.95, "by_charge_with_fermi_level_at_valence_band_top_eV": {"+1": 3.03, "0": 3.08, "−1": 3.52}}, "rev-vdW-DF2": {"program": "VASP, shifted towards our DFT code", "charge": -1, "energy_eV": 2.82}, "agreement": {"on_the_sign": "they agree", "spread_eV": 0.16, "spread_as_percent_of_the_mean_size": 6}}, "explaining_quantities": {"about": "These are for the first supercell, and the charges that came out stable, except those whose energy is only an estimate. Each functional relaxes from the last one's structure, and stops once it's predicted to gain under 8 meV more (16 in r²SCAN, after its first step), so distances may be a few hundredths of an Å off its own minimum, or still the last one's. One k-point can split bonds that should be equal, by as much as 6% for a soft centre in a narrow gap, and so a splitting of that size doesn't show a real distortion. A guest's move off its site may be false too. Orbitals are Kohn–Sham ones at the supercell's one k-point, which misses the band edges, and count from that functional's own valence-band top with no correction for the cell's charge, so they aren't transition levels. The nearest atoms needn't all be bonded.", "host_band_edges_on_r²SCAN's_structure_with_the_mean_potentials_aligned": {"r²SCAN": {"valence_band_top_eV": 0.0, "conduction_band_bottom_eV": 0.79}, "HSE06": {"valence_band_top_eV": -0.26, "conduction_band_bottom_eV": 0.88}}, "host_static_permittivity_in_r²SCAN_principal_values": [11.7, 11.7, 11.7], "r²SCAN": {"moments_and_shares": "within VASP's atomic spheres", "nearest_atoms_of_the_replaced_atom_Å": {"Si": [2.35, 2.35, 2.36, 2.36]}, "by_charge": {"+1": {"nearest_atoms_Å": {"Si": [2.41, 2.41, 2.42, 2.42]}, "guest_off_its_site_Å": 0.11, "largest_move_of_a_host_atom_Å": 0.11, "the_cell's_moment_μB": 2, "moment_on_the_guest_μB": 1.58, "highest_filled_orbital": {"eV": -0.34, "percent_on_the_guest": 6}, "lowest_empty_orbital": {"eV": 0.1, "percent_on_the_guest": 80}}, "0": {"nearest_atoms_Å": {"Si": [2.37, 2.37, 2.39, 2.39]}, "guest_off_its_site_Å": 0.08, "largest_move_of_a_host_atom_Å": 0.06, "the_cell's_moment_μB": 1, "moment_on_the_guest_μB": 0.81, "highest_filled_orbital": {"eV": -0.12, "percent_on_the_guest": 78}, "lowest_empty_orbital": {"eV": 0.33, "percent_on_the_guest": 78}}, "-1": {"no_atom_moved_in_this_functional": true, "nearest_atoms_Å": {"Si": [2.32, 2.33, 2.34, 2.34]}, "guest_off_its_site_Å": 0.01, "largest_move_of_a_host_atom_Å": 0.04, "the_cell's_moment_μB": 0, "highest_filled_orbital": {"eV": 0.01, "percent_on_the_guest": 76}, "lowest_empty_orbital": {"eV": 1.13, "percent_on_the_guest": 46}}}}, "HSE06": {"moments_and_shares": "Hirshfeld's and Voronoi's, in our DFT code", "nearest_atoms_of_the_replaced_atom_Å": {"Si": [2.35, 2.35, 2.36, 2.36]}, "by_charge": {"+1": {"no_atom_moved_in_this_functional": true, "nearest_atoms_Å": {"Si": [2.41, 2.41, 2.42, 2.42]}, "guest_off_its_site_Å": 0.11, "largest_move_of_a_host_atom_Å": 0.11, "the_cell's_moment_μB": 2, "moment_on_the_guest_μB": 1.63, "highest_filled_orbital": {"eV": -0.41, "percent_on_the_guest": 3}, "lowest_empty_orbital": {"eV": 0.65, "percent_on_the_guest": 52}}, "0": {"no_atom_moved_in_this_functional": true, "nearest_atoms_Å": {"Si": [2.37, 2.37, 2.39, 2.39]}, "guest_off_its_site_Å": 0.08, "largest_move_of_a_host_atom_Å": 0.06, "the_cell's_moment_μB": 1, "moment_on_the_guest_μB": 0.82, "highest_filled_orbital": {"eV": -0.3, "percent_on_the_guest": 48}, "lowest_empty_orbital": {"eV": 0.93, "percent_on_the_guest": 48}}, "-1": {"no_atom_moved_in_this_functional": true, "nearest_atoms_Å": {"Si": [2.32, 2.33, 2.34, 2.34]}, "guest_off_its_site_Å": 0.01, "largest_move_of_a_host_atom_Å": 0.04, "the_cell's_moment_μB": 0, "highest_filled_orbital": {"eV": -0.11, "percent_on_the_guest": 48}, "lowest_empty_orbital": {"eV": 1.53, "percent_on_the_guest": 20}}}}, "DD-RSH-CAM": {"moments_and_shares": "Hirshfeld's and Voronoi's, in our DFT code", "nearest_atoms_of_the_replaced_atom_Å": {"Si": [2.35, 2.35, 2.36, 2.36]}, "by_charge": {"+1": {"no_atom_moved_in_this_functional": true, "nearest_atoms_Å": {"Si": [2.41, 2.41, 2.42, 2.42]}, "guest_off_its_site_Å": 0.11, "largest_move_of_a_host_atom_Å": 0.11, "the_cell's_moment_μB": 2, "moment_on_the_guest_μB": 1.71, "highest_filled_orbital": {"eV": -0.38, "percent_on_the_guest": 3}, "lowest_empty_orbital": {"eV": 0.71, "percent_on_the_guest": 50}}, "0": {"nearest_atoms_Å": {"Si": [2.35, 2.35, 2.38, 2.38]}, "guest_off_its_site_Å": 0.1, "largest_move_of_a_host_atom_Å": 0.06, "the_cell's_moment_μB": 1, "moment_on_the_guest_μB": 0.85, "highest_filled_orbital": {"eV": -0.32, "percent_on_the_guest": 41}, "lowest_empty_orbital": {"eV": 0.9, "percent_on_the_guest": 46}}, "-1": {"no_atom_moved_in_this_functional": true, "nearest_atoms_Å": {"Si": [2.32, 2.33, 2.34, 2.34]}, "guest_off_its_site_Å": 0.01, "largest_move_of_a_host_atom_Å": 0.04, "the_cell's_moment_μB": 0, "highest_filled_orbital": {"eV": -0.17, "percent_on_the_guest": 47}, "lowest_empty_orbital": {"eV": 1.5, "percent_on_the_guest": 18}}}}}, "structure": {"host": {"relaxed_in": "r²SCAN", "relaxed_by": "our DFT code", "origin_choice": 2, "cell": {"a": 5.444}, "sites": [["Si", "8a", 0.125, 0.125, 0.125]], "starting_structure": "a measured one from the Crystallography Open Database"}, "defect_in_r²SCAN": {"supercell_vectors_Å": [[8.167, -8.167, 0.0], [8.167, 0.0, 8.167], [0.0, -8.167, 8.167]], "the_16_nearest_atoms_from_the_guest_by_charge_Å": {"+1": [["Si", -1.42, 1.44, 1.3], ["Si", 1.44, -1.42, 1.31], ["Si", -1.34, -1.34, -1.5], ["Si", 1.35, 1.35, -1.49], ["Si", -0.02, -2.74, 2.63], ["Si", -2.74, -0.01, 2.63], ["Si", 2.75, 0.04, 2.63], ["Si", 0.04, 2.75, 2.63], ["Si", -2.71, -2.71, -0.12], ["Si", 2.73, 2.73, -0.12], ["Si", 2.75, -2.73, -0.15], ["Si", -2.73, 2.75, -0.15], ["Si", -2.71, 0.04, -2.84], ["Si", 0.04, -2.71, -2.84], ["Si", 2.73, -0.01, -2.83], ["Si", -0.02, 2.73, -2.83]], "0": [["Si", -1.4, 1.41, 1.29], ["Si", 1.4, -1.4, 1.3], ["Si", -1.34, -1.33, -1.46], ["Si", 1.35, 1.34, -1.45], ["Si", 2.73, 0.01, 2.65], ["Si", -2.73, 0.0, 2.65], ["Si", 0.0, -2.74, 2.66], ["Si", 0.01, 2.74, 2.65], ["Si", -2.71, -2.71, -0.08], ["Si", 2.72, 2.73, -0.09], ["Si", 2.74, -2.73, -0.12], ["Si", -2.74, 2.74, -0.12], ["Si", 0.01, -2.71, -2.81], ["Si", -0.01, 2.72, -2.81], ["Si", 2.72, 0.0, -2.81], ["Si", -2.72, 0.02, -2.81]], "-1": [["Si", 1.33, -1.33, 1.36], ["Si", -1.34, 1.33, 1.36], ["Si", -1.36, -1.35, -1.34], ["Si", 1.36, 1.36, -1.34], ["Si", 2.71, -2.71, 0.01], ["Si", -2.71, 2.71, 0.01], ["Si", 0.0, 2.72, -2.71], ["Si", -2.72, 0.0, -2.7], ["Si", 2.72, 0.0, -2.71], ["Si", 0.0, -2.72, -2.7], ["Si", 0.0, 2.71, 2.73], ["Si", 2.71, 0.0, 2.73], ["Si", 0.0, -2.72, 2.73], ["Si", 2.72, 2.73, -0.01], ["Si", -2.72, 0.0, 2.73], ["Si", -2.73, -2.73, -0.01]]}}}, "notes": {"on all the methods": ["Charges from +3 to −3 were calculated, in a supercell of 54 atoms whose images lie 11.5 Å apart. There, at one mean-value k-point, away from Γ, VASP relaxed 43 defect structures with PBEsol, and then, with r²SCAN, the best at each charge that the defect held. A relaxation stops, often at its first step in the second functional, once it is predicted to gain under 4 meV more in the first or 8 meV in the second (16 after its first step), and that gain is counted. One that runs out of steps may have up to 50 meV left. The size correction (after Kumagai and Oba) uses a static permittivity of 11.7. Of the structures in PBEsol, 12 began from random distortions, at charges of +1, 0 and −1. Where PBEsol left other forms near the best there, the lowest few were relaxed in r²SCAN too. Last, one in PBEsol began from the best structure of a nearby charge. That stage found no clearly lower state that is counted.", "Only the nearest neighbours are listed, so longer bonds may be left out.", "Every value leaves out spin–orbit coupling, which in r²SCAN narrows the host's gap by 0.02 eV (2%). It is strong in the 5d shell of Re, so any level or spin that involves that shell is less sure.", "The host was relaxed with its symmetry kept. On a coarser k-mesh that both codes took, VASP's gap with the supercell's PAW files differs from our DFT code's in HSE06 by +0.010 eV (+0.9%), and in DD-RSH-CAM by +0.034 eV (+3.1%).", "DD-RSH-CAM's share of exact exchange comes from the electronic permittivity in r²SCAN, and wasn't made self-consistent. Fitted to the screening in the random-phase approximation on r²SCAN's bands, its inverse range is 1.23 Å⁻¹.", "The search can still miss a lower structure. In 91 settled defects of a random sample, twelve further random starting structures at each charge that they held lowered the least energy at some Fermi level by over 0.1 eV in 11, in r²SCAN's first supercell. The median of those falls was 0.4 eV (17% of the gap), and the largest 1.9 eV. Counting unstable charges too, 27 of 424 states fell by over 0.1 eV. This record's values include no such further random structures.", "To scale any error here, 0.1 eV is 8.8% of this crystal's gap in HSE06. The tests and other runs of ours that the methods' notes cite mostly used earlier builds of the programs."], "on r²SCAN": ["Aligned by the mean electrostatic potential, HSE06's valence-band top lies 0.26 eV below r²SCAN's, and its conduction-band bottom 0.09 eV above r²SCAN's, whose gap is 0.79 eV with the supercell's settings. Unless it is said below, a deep level stays put while those edges move, so its depth changes by that edge's shift.", "With r²SCAN, VASP also relaxed the states that are stable or nearly so in a larger supercell, of 128 atoms whose images lie 15.4 Å apart, and corrected them likewise. That changed their energies by +0.08 eV at +1, +0.11 eV at 0 and +0.03 eV at −1. In that cell they and the perfect crystal were last relaxed with four k-points in place of one, which by itself changed their energies by up to 0.07 eV. The results include those changes, while the structures and the relaxation that follows a capture are the first cell's. Any other charge takes the change of the nearest one that was repeated. Counting from the valence-band top, the first cell alone gave (+1/0) at 0.10 eV; (0/−1) at 0.56 eV.", "At a charge of +1, with two unpaired electrons and 83% of the atoms' spin on one Re, it has 4 Si at 2.41 Å, where Si had 4 Si at 2.36 Å. At a charge of 0, with one unpaired electron and 82% of the atoms' spin on one Re, it has 4 Si at 2.38 Å, where Si had 4 Si at 2.36 Å. At a charge of −1, it has 4 Si at 2.33 Å, where Si had 4 Si at 2.36 Å.", "At a charge of 0 the defect can capture an electron from the conduction-band bottom, which frees 0.66 eV. The atoms then move, by 1.6 amu^½ Å in mass-weighted distance, and give 0.14 eV to phonons. By the forces that set off that motion, the phonons' mean energy is 42 meV. Any error in HSE06's gap passes into these energies. This isn't the light of a transition within Re's own d or f shells, which wasn't calculated. In our tests of an earlier version of this method in GaN, emission peaks were 0.15 to 0.9 eV too low, or 4 to 26% of its gap. In r²SCAN a larger supercell with four k-points makes the relaxation energy 57% lower. With those four the defect's level is a partly filled band, which can hide a real Jahn–Teller distortion, so that cell's value may itself be too low. Neither cell's value is known to be right. This capture's own is the first cell's, so it and the distance, Huang–Rhys factor, barrier and emission that go with it can't be trusted. The zero-phonon line doesn't depend on it.", "Where Re has a partly filled d or f shell, its levels are less sure, since r²SCAN misplaces such a shell.", "With the Fermi level at the valence-band top, the formation energy is 8.21 eV at a charge of −3. By these runs that charge is never stable, and in a larger cell the defect may not keep it.", "The level (+1/0) lies inside r²SCAN's own valence band, and would leave the gap if it moved with that edge to HSE06's.", "The chemical potentials rest on energies at 0 K in r²SCAN, by our DFT code, of the elements, the host and any competing phases, each relaxed within its symmetry and searched for lower magnetic states in small cells. Those phases were picked from lists of known and predicted crystals by earlier calculations and learned potentials' estimates, so one may have been missed. Unmeasured cells that seem to be only the host with a little of the guest weren't counted."], "on HSE06": ["Our DFT code then relaxed the perfect cell and five of the defect's structures in HSE06, on the same lattice. The perfect cell's atoms hardly moved. The valence-band top is the perfect cell's highest level, moved by HSE06's step from its k-point to the true top, and the gap of 1.1 eV is HSE06's by our DFT code.", "At each structure's end our DFT code searched for a lower electronic state, with the net spin free. The atoms were held in that search, so it can miss a state that is lower only once they have moved. For the states that count it found none more than 0.03 eV lower.", "With r²SCAN, VASP also relaxed the states that are stable or nearly so in a larger supercell, of 128 atoms whose images lie 15.4 Å apart, and corrected them likewise. That changed their energies by +0.08 eV at +1, +0.11 eV at 0 and +0.03 eV at −1. In that cell they and the perfect crystal were last relaxed with four k-points in place of one, which by itself changed their energies by up to 0.07 eV. HSE06 wasn't run in that cell, and its energies at those charges are given the same changes. Any other charge takes the change of the nearest one that was repeated.", "As the Fermi level rises through the gap, the defect's charge goes from +1 to 0, then −1. (+1/0) lies 0.05 eV above the valence-band top and 1.09 eV below the conduction-band bottom. (0/−1) lies 0.45 eV above the valence-band top and 0.69 eV below the conduction-band bottom.", "Counting from the valence-band top, the study from r²SCAN's energies, in the same gap, has (+1/0) at 0.13 eV; (0/−1) at 0.48 eV.", "At a charge of +1, with two unpaired electrons and 81% of the atoms' spin on one Re, it has 4 Si at 2.41 Å, where Si had 4 Si at 2.36 Å. At a charge of 0, with one unpaired electron and 79% of the atoms' spin on one Re, it has 4 Si at 2.38 Å, where Si had 4 Si at 2.36 Å. At a charge of −1, it has 4 Si at 2.33 Å, where Si had 4 Si at 2.36 Å.", "The defect's own relaxation in HSE06 gained 0.00 eV at +1, 0.00 eV at 0, 0.00 eV at −1, 0.00 eV at −2 and 0.01 eV at −3.", "At a charge of 0 the defect can capture an electron from the conduction-band bottom, which frees 0.69 eV. The atoms then move, by 1.6 amu^½ Å in mass-weighted distance, and give 0.15 eV to phonons. By the forces that set off that motion, the phonons' mean energy is 43 meV. Any error in HSE06's gap passes into these energies. This isn't the light of a transition within Re's own d or f shells, which wasn't calculated. This hybrid's light, as it's calculated here, wasn't checked against measurement. In r²SCAN a larger supercell with four k-points makes the relaxation energy 57% lower. With those four the defect's level is a partly filled band, which can hide a real Jahn–Teller distortion, so that cell's value may itself be too low. Neither cell's value is known to be right. This capture's own is the first cell's, so it and the distance, Huang–Rhys factor, barrier and emission that go with it can't be trusted. The zero-phonon line doesn't depend on it.", "Where Re has a partly filled d or f shell, its levels are less sure, since its starting structures and spins come from semilocal functionals, and a hybrid too can misplace such a shell.", "The level (+1/0) lies so near the valence-band top that the charge +1 may not be stable."], "on DD-RSH-CAM": ["Our DFT code then relaxed the perfect cell and five of the defect's structures in DD-RSH-CAM, on the same lattice. The perfect cell's atoms hardly moved. The valence-band top is the perfect cell's highest level, moved by DD-RSH-CAM's step from its k-point to the true top, and the gap of 1.1 eV is DD-RSH-CAM's by our DFT code. DD-RSH-CAM's share of exact exchange falls from 100% at short range to 8% at long range, which is the inverse of the crystal's electronic permittivity, and is half way between at 0.4 Å.", "At each structure's end our DFT code searched for a lower electronic state, with the net spin free. The atoms were held in that search, so it can miss a state that is lower only once they have moved. For the states that count it found none more than 0.03 eV lower.", "With r²SCAN, VASP also relaxed the states that are stable or nearly so in a larger supercell, of 128 atoms whose images lie 15.4 Å apart, and corrected them likewise. That changed their energies by +0.08 eV at +1, +0.11 eV at 0 and +0.03 eV at −1. In that cell they and the perfect crystal were last relaxed with four k-points in place of one, which by itself changed their energies by up to 0.07 eV. DD-RSH-CAM wasn't run in that cell, and its energies at those charges are given the same changes. Any other charge takes the change of the nearest one that was repeated.", "As the Fermi level rises through the gap, the defect's charge goes from +1 to 0, then −1. (+1/0) lies 0.09 eV above the valence-band top and 0.99 eV below the conduction-band bottom. (0/−1) lies 0.43 eV above the valence-band top and 0.66 eV below the conduction-band bottom.", "Counting from the valence-band top, the study from r²SCAN's energies, in HSE06's gap of 1.1 eV, has (+1/0) at 0.13 eV; (0/−1) at 0.48 eV. That puts (+1/0) 1.01 eV and (0/−1) 0.66 eV below HSE06's conduction-band bottom.", "At a charge of +1, with two unpaired electrons and 85% of the atoms' spin on one Re, it has 4 Si at 2.41 Å, where Si had 4 Si at 2.36 Å. At a charge of 0, with one unpaired electron and 81% of the atoms' spin on one Re, it has 4 Si at 2.35 to 2.38 Å, where Si had 4 Si at 2.36 Å. At a charge of −1, it has 4 Si at 2.33 Å, where Si had 4 Si at 2.36 Å.", "The defect's own relaxation in DD-RSH-CAM gained 0.00 eV at +1, 0.00 eV at 0, 0.00 eV at −1, 0.00 eV at −2 and 0.01 eV at −3.", "At a charge of 0 the defect can capture an electron from the conduction-band bottom, which frees 0.66 eV. The atoms then move, by 1.8 amu^½ Å in mass-weighted distance, and give 0.12 eV to phonons. By the forces that set off that motion, the phonons' mean energy is 40 meV. Any error in DD-RSH-CAM's gap passes into these energies. This isn't the light of a transition within Re's own d or f shells, which wasn't calculated. This hybrid's light, as it's calculated here, wasn't checked against measurement. In r²SCAN a larger supercell with four k-points makes the relaxation energy 57% lower. With those four the defect's level is a partly filled band, which can hide a real Jahn–Teller distortion, so that cell's value may itself be too low. Neither cell's value is known to be right. This capture's own is the first cell's, so it and the distance, Huang–Rhys factor, barrier and emission that go with it can't be trusted. The zero-phonon line doesn't depend on it.", "Where Re has a partly filled d or f shell, its levels are less sure, since its starting structures and spins come from semilocal functionals, and a hybrid too can misplace such a shell.", "The level (+1/0) lies so near the valence-band top that the charge +1 may not be stable."]}, "run_times": ["HSE06 single point, with a search for lower states, in our DFT code (54 atoms): 12 s on one H100.", "HSE06 relaxation, with a search for lower states, in our DFT code, 4 runs (54 atoms): 10 to 19 s each on one H100.", "HSE06 band edges of the host in our DFT code (2 atoms): 4 s on 16 vCPUs (AMD EPYC).", "HSE06 relaxation, with a search for lower states, in our DFT code, 2 runs (54 atoms): 12 to 13 s each on one H200.", "DD-RSH-CAM single point, with a search for lower states, in our DFT code, 2 runs (54 atoms): 11 to 18 s each on one H100.", "DD-RSH-CAM relaxation, with a search for lower states, in our DFT code, 2 runs (54 atoms): 13 to 24 s each on one H100.", "DD-RSH-CAM band edges of the host in our DFT code (2 atoms): 4 s on 16 vCPUs (AMD EPYC).", "DD-RSH-CAM relaxation, with a search for lower states, in our DFT code, 4 runs (54 atoms): 19 to 32 s each on one H200.", "HSE06 single point, with a search for lower states, in our DFT code (54 atoms): 8 s on one H200.", "HSE06 single point of a reference in our DFT code, 2 runs (2 atoms): 7 to 20 s each on 8 vCPUs (AMD EPYC).", "r²SCAN single point, with a search for lower states, in our DFT code, 4 runs (54 atoms): 38 to 112 s each on 8 vCPUs (AMD EPYC, Intel Xeon).", "r²SCAN single point of a reference in our DFT code, 2 runs (2 atoms): 2 to 13 s each on 8 vCPUs (AMD EPYC, Intel Xeon).", "G₀W₀ of the host in our DFT code (2 atoms): 3 s on 32 vCPUs (AMD EPYC).", "G₀W₀ of a doped supercell in our DFT code (54 atoms): 42 s on 16 vCPUs (AMD EPYC)."]}